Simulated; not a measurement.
{"material": "amorphous Si₈₂Mg₁₈ oxynitride with 14% N", "family": "silicate glasses and oxynitrides", "design": {"base": "Si", "second": "Mg", "second_percent": 18, "third": null, "third_percent": 0, "fourth": null, "fourth_percent": 0, "nitrogen": 14}, "nominal_atomic_percent": {"Mg": 6.66, "N": 8.82, "O": 54.16, "Si": 30.36}, "method": "One cell of this glass, which learned potentials quenched from the melt and DFT then relaxed. One cell's values scatter about the glass's. Springs kept the hot anions from pairing. So fast a quench leaves more disorder than a real glass has, and the composition may really crystallise or unmix. VASP then calculated the cells in r²SCAN+rVV10 at one k-point, without spin. A cell counts as relaxed if no force is over 0.15 eV/Å. A learned potential proposes how the ions follow a strain or a field, and directions in which it slides are pinned. That can leave one cell's modulus a fifth too high. The moduli are Voigt's averages, an upper bound. Neighbours are counted within 1.32 times the cation's usual distance to its three nearest anions, and their means are over the cations. The mean bond length averages each kind of bond's median. The formation energy is from the elements' crystals and molecules, whose runs had their own cutoff and k-meshes, with no correction. The electrons' responses are plain r²SCAN's. The spectrum is of independent electrons on a finer mesh, with the empty bands raised by HSE06's shift. Tauc's line is fitted where α is 30,000 to 200,000 per cm, and no gap is given where it ends well below the cells' lowest transitions. The index is at 633 nm, from ε∞ in a finite field, with that spectrum's dispersion.", "check_against_measurements": {"summary": "Against measurements on dense films and bulk glasses of oxides and oxynitrides, this method's mean error, and its root-mean-square error in a change, were: density 1% low and 5% (45 cases); Young's modulus 18% low and 21% (29 cases); index 1% high and 3% (34 cases); dielectric constant κ 3% low and 37% (76 cases); Tauc gap 13% low and 23% (31 cases, and 1 with no value). Over amorphous materials of all sorts, they were 1% high and 2% for 50 bond lengths, and 1% high and 13% for 53 coordination numbers. No formation energy or thermal conductivity was compared.", "properties": {"density": {"bar": "met", "least_change_taken_as_resolved": "12%"}, "Young's modulus": {"bar": "missed, with an error in a change of 21% (23% among films), against a bar of 11% and 64% for predicting no change", "least_change_taken_as_resolved": "26%"}, "refractive index": {"bar": "missed, with an error in a change of 4.1% among films, against a bar of 3.5% and 19% for predicting no change", "least_change_taken_as_resolved": "7%"}, "dielectric constant κ": {"bar": "missed, with an error in a change of 37% (45% among films), against a bar of 15% and 90% for predicting no change", "least_change_taken_as_resolved": "45%"}, "Tauc gap": {"bar": "missed, with an error in a change of 23%, against a bar of 9% and 39% for predicting no change", "least_change_taken_as_resolved": "26%"}, "mean bond length": {"bar": "missed, with an error in a change of 2.7% among films, against a bar of 2% and 22% for predicting no change", "least_change_taken_as_resolved": "4%"}, "mean coordination number": {"bar": "missed, with an error in a change of 13% (15% among films), against a bar of 10% and 69% for predicting no change", "least_change_taken_as_resolved": "17%"}}}, "atoms_in_the_cell": {"Mg": 7, "N": 10, "O": 56, "Si": 32}, "density_g_per_cm3": 2.469, "youngs_modulus_gpa": 98.342, "mean_coordination": 4.103, "mean_bond_length_angstrom": 1.722, "formation_energy_ev_per_atom": -2.628, "bulk_modulus_gpa": 63.578, "shear_modulus_gpa": 39.584, "failures": [], "structure_from_the_learned_potential": {"cubic_cell_side_angstrom": 11.254, "positions_angstrom": {"Mg": [[0.71, 0.192, 4.062], [9.122, 7.403, 4.843], [4.699, 3.513, 3.147], [2.482, 2.442, 4.589], [11.157, 5.854, 3.48], [7.538, 0.149, 10.68], [3.838, 1.94, 8.454]], "N": [[7.715, 1.851, 0.574], [7.74, 1.129, 6.481], [4.172, 10.078, 0.411], [7.806, 7.476, 1.857], [11.202, 5.327, 10.081], [8.875, 5.707, 3.689], [10.282, 5.555, 1.407], [5.461, 1.149, 7.554], [8.323, 9.232, 4.05], [1.095, 3.637, 1.069]], "O": [[8.124, 10.349, 8.91], [10.9, 6.658, 5.297], [4.12, 1.766, 3.638], [5.271, 11.175, 5.034], [10.503, 1.868, 6.53], [10.668, 9.009, 0.544], [1.34, 8.619, 2.238], [8.288, 2.969, 3.136], [2.601, 1.252, 0.764], [1.881, 6.313, 3.272], [0.38, 4.293, 6.306], [0.357, 6.541, 7.769], [1.602, 6.344, 0.742], [3.258, 0.492, 9.585], [8.505, 7.536, 10.552], [9.861, 0.279, 4.732], [4.224, 6.663, 4.35], [6.012, 3.626, 10.661], [3.101, 4.214, 4.214], [8.855, 5.886, 8.577], [2.457, 6.025, 9.167], [3.677, 7.858, 1.856], [3.627, 10.37, 3.069], [8.341, 0.373, 2.659], [10.217, 1.979, 1.707], [9.572, 8.332, 8.197], [6.705, 7.295, 4.414], [7.054, 7.935, 8.397], [2.161, 6.105, 5.871], [3.951, 3.592, 1.299], [0.835, 8.025, 9.832], [5.836, 9.152, 2.6], [6.001, 8.078, 11.229], [1.574, 10.293, 11.074], [7.517, 1.902, 9.277], [5.707, 5.325, 5.965], [4.375, 5.686, 10.908], [3.975, 3.565, 7.32], [10.696, 10.248, 2.922], [1.107, 1.906, 3.268], [10.271, 7.66, 2.84], [9.925, 10.681, 7.061], [4.023, 8.012, 9.638], [9.119, 3.836, 5.579], [10.763, 3.848, 3.502], [2.476, 0.415, 5.007], [6.488, 9.912, 6.83], [9.947, 3.667, 8.21], [8.679, 4.065, 10.445], [5.943, 4.886, 3.361], [4.999, 5.752, 8.403], [3.286, 3.269, 10.349], [5.722, 10.021, 9.46], [7.857, 9.868, 0.44], [6.617, 3.673, 7.671], [10.72, 10.302, 9.545]], "Si": [[9.117, 4.094, 3.958], [2.909, 5.773, 4.484], [4.342, 9.374, 2.005], [9.134, 10.584, 3.573], [5.237, 4.537, 7.303], [6.856, 2.067, 7.742], [4.929, 9.042, 10.512], [8.594, 1.834, 1.977], [7.114, 8.364, 3.223], [6.15, 0.202, 6.368], [9.699, 4.747, 9.386], [2.573, 2.854, 0.579], [0.928, 6.504, 9.266], [2.192, 7.264, 1.949], [11.018, 8.875, 2.095], [5.721, 5.975, 4.479], [0.167, 2.833, 2.351], [4.554, 4.111, 11.079], [7.566, 8.323, 0.398], [10.278, 3.464, 6.651], [3.993, 6.395, 9.477], [9.122, 6.443, 2.191], [8.477, 7.379, 8.962], [0.353, 5.206, 0.518], [6.779, 9.528, 8.342], [0.624, 5.928, 6.327], [3.91, 0.272, 4.201], [9.378, 0.724, 6.243], [0.372, 9.393, 10.541], [2.937, 11.198, 11.021], [7.517, 2.936, 10.603], [9.645, 9.926, 8.427]]}}, "structure_relaxed_by_dft": {"cubic_cell_side_angstrom": 11.229, "positions_angstrom": {"Mg": [[0.71, 0.181, 4.077], [9.085, 7.387, 4.859], [4.708, 3.496, 3.145], [2.476, 2.434, 4.569], [11.125, 5.841, 3.48], [7.526, 0.163, 10.627], [3.82, 1.929, 8.419]], "N": [[7.658, 1.852, 0.589], [7.733, 1.135, 6.465], [4.171, 10.057, 0.414], [7.79, 7.473, 1.849], [11.167, 5.311, 10.063], [8.853, 5.698, 3.69], [10.255, 5.529, 1.419], [5.455, 1.147, 7.533], [8.314, 9.211, 4.054], [1.084, 3.618, 1.082]], "O": [[8.108, 10.329, 8.879], [10.874, 6.649, 5.286], [4.11, 1.757, 3.611], [5.272, 11.152, 5.004], [10.509, 1.864, 6.505], [10.632, 8.989, 0.541], [1.346, 8.593, 2.224], [8.251, 2.951, 3.151], [2.61, 1.244, 0.791], [1.878, 6.29, 3.264], [0.389, 4.289, 6.296], [0.344, 6.533, 7.758], [1.601, 6.315, 0.732], [3.26, 0.502, 9.577], [8.497, 7.517, 10.514], [9.85, 0.286, 4.71], [4.221, 6.659, 4.346], [5.979, 3.61, 10.612], [3.11, 4.204, 4.214], [8.834, 5.862, 8.536], [2.447, 6.001, 9.147], [3.681, 7.826, 1.844], [3.602, 10.331, 3.069], [8.301, 0.367, 2.662], [10.169, 1.969, 1.697], [9.548, 8.312, 8.151], [6.705, 7.284, 4.413], [7.031, 7.911, 8.364], [2.163, 6.11, 5.867], [3.946, 3.584, 1.308], [0.835, 8.008, 9.814], [5.826, 9.139, 2.596], [5.994, 8.064, 11.186], [1.569, 10.276, 11.063], [7.509, 1.886, 9.264], [5.715, 5.312, 5.951], [4.363, 5.682, 10.889], [3.968, 3.56, 7.302], [10.679, 10.229, 2.914], [1.091, 1.887, 3.263], [10.254, 7.638, 2.837], [9.915, 10.656, 7.028], [4.003, 8.005, 9.612], [9.094, 3.831, 5.585], [10.727, 3.832, 3.506], [2.474, 0.416, 5.009], [6.49, 9.889, 6.789], [9.927, 3.636, 8.202], [8.647, 4.059, 10.428], [5.938, 4.886, 3.342], [4.992, 5.752, 8.383], [3.253, 3.271, 10.333], [5.703, 10.009, 9.42], [7.847, 9.861, 0.421], [6.611, 3.672, 7.675], [10.703, 10.284, 9.513]], "Si": [[9.08, 4.087, 3.961], [2.908, 5.765, 4.48], [4.333, 9.349, 2.003], [9.115, 10.56, 3.561], [5.236, 4.533, 7.29], [6.847, 2.063, 7.726], [4.919, 9.032, 10.48], [8.549, 1.826, 1.982], [7.105, 8.356, 3.22], [6.145, 0.208, 6.34], [9.674, 4.731, 9.367], [2.561, 2.843, 0.595], [0.92, 6.486, 9.253], [2.194, 7.235, 1.936], [10.997, 8.853, 2.089], [5.719, 5.97, 4.469], [0.148, 2.818, 2.35], [4.531, 4.103, 11.054], [7.559, 8.313, 0.387], [10.265, 3.456, 6.642], [3.98, 6.388, 9.456], [9.097, 6.432, 2.19], [8.456, 7.357, 8.922], [0.344, 5.182, 0.523], [6.76, 9.509, 8.306], [0.625, 5.926, 6.318], [3.901, 0.267, 4.187], [9.37, 0.732, 6.219], [0.372, 9.377, 10.52], [2.937, 11.175, 11.011], [7.486, 2.93, 10.583], [9.628, 9.905, 8.396]]}}, "run_times": ["melt and quench on the learned potential PET-MAD-S 1.6 (with VASP's single points, to correct its pressure), 6 runs (95 to 105 atoms): 6,697 to 7,212 s each on 4 vCPUs (AMD EPYC).", "r²SCAN+rVV10 relaxation in VASP, 6 runs (95 to 105 atoms): 218 to 471 s each on 16 vCPUs (AMD EPYC, Intel Xeon).", "r²SCAN response to a field in VASP, 4 runs (95 to 103 atoms): 877 to 2,992 s each on 16 vCPUs (AMD EPYC).", "r²SCAN response to a field in VASP (again, by damped steps, as the Born charges had missed their sum rule) (97 atoms): 1,327 s on 16 vCPUs (AMD EPYC).", "r²SCAN+rVV10 force constants in VASP, 4 runs (95 to 103 atoms): 429 to 968 s each on 16 vCPUs (AMD EPYC, Intel Xeon).", "r²SCAN+rVV10 elastic constants in VASP, 6 runs (95 to 105 atoms): 635 to 1,050 s each on 16 vCPUs (AMD EPYC, Intel Xeon).", "HSE06 levels in VASP, 4 runs (95 to 103 atoms): 118 to 178 s each on 16 vCPUs (AMD EPYC).", "r²SCAN optical spectrum in VASP, 4 runs (95 to 103 atoms): 334 to 599 s each on 16 vCPUs (AMD EPYC, Intel Xeon)."]}